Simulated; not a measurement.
{"formula": "Nb3NiC", "space_group": "Cmcm", "property": "plasma frequency and Fermi velocity", "method": {"name": "r²SCAN", "program": "The DFT code and BoltzTraP2 26.3.1", "known_error": "In our tests on 28 metals, its plasma frequencies missed the measured ones by 13% in the median and were mostly too high, most of all in the magnets Fe and FeSn, at 1.7 and 2.6 times the measured."}, "notes": ["BoltzTraP2 interpolated the bands from 258 irreducible k-points. The sums over the Fermi surface are at 300 K, without spin–orbit coupling. The plasma frequency is Drude's, unscreened. All electrons are taken to have one mean free path λ, which isn't calculated. Correlations that make electrons heavier are left out."], "structure": {"cell": {"a": 3.216, "b": 10.44, "c": 8.436}, "sites": [["Nb", "4c", 0, 0.0593, 0.25], ["Nb", "8f", 0, 0.3665, 0.057], ["Ni", "4c", 0, 0.7471, 0.25], ["C", "4a", 0, 0, 0]], "relaxed_in": "r²SCAN", "starting_structure": "a calculated one from the Alexandria database"}, "values": {"plasma_frequency_eV": 3.18, "rms_fermi_velocity_1e5_m_per_s": 2.84, "resistivity_times_mean_free_path_1e-16_ohm_m2": 15.3, "lowest_plasma_frequency_eV": 2.5, "highest_plasma_frequency_eV": 3.97, "resistivity_times_mean_free_path_along_best_axis_1e-16_ohm_m2": 9.99, "resistivity_times_mean_free_path_along_worst_axis_1e-16_ohm_m2": 24.2}, "ground_state": {"method": "r²SCAN", "program": "dft", "energy_above_hull_meV_per_atom": 56, "magnetic_order": "none"}, "notes_on_the_results": {"notes": ["The plasma frequency is 3.97 eV along a, 2.90 along b and 2.50 along c, with a root mean square of 3.18. On their own k-mesh, these sums have 0.68 states per eV and atom at the Fermi level.", "The resistivity times λ is 9.99 × 10⁻¹⁶ Ω m² along a, 18.2 along b and 24.2 along c, with a harmonic mean of 15.3."]}, "run_times": {"this_property": ["r²SCAN single point with band energies, 3 runs (10 atoms, 288 k-points): from 9 s (bands at 114 k-points) to 16 s (bands at 320 k-points) on 16 vCPUs (AMD EPYC), summing to 37 s.", "BoltzTraP2, band interpolation and Boltzmann transport, 2 runs (10 atoms, 8 bands): 3 s (114 irreducible k-points) and 3 s (258 irreducible k-points) on 4 vCPUs (AMD EPYC).", "Together these used 10 vCPU-minutes."]}}